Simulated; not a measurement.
{"material": "amorphous Ge₂₉Se₃₈Te₃₃", "family": "selector and phase-change alloys", "design": {"base": "Ge", "second": "Te", "second_percent": 33, "third": "Se", "third_percent": 38, "fourth": null, "fourth_percent": 0}, "nominal_atomic_percent": {"Ge": 29.0, "Se": 38.0, "Te": 33.0}, "method": "One cell of this glass, which learned potentials quenched from the melt and DFT then relaxed. One cell's values scatter about the glass's. The melts were cooled under a load, which was chosen to bring six trial glasses near their measured densities. So fast a quench leaves more disorder than a real glass has, and the composition may really crystallise or unmix. VASP then calculated the cells in r²SCAN+rVV10 at one k-point, without spin. A cell counts as relaxed if no force is over 0.15 eV/Å. A learned potential proposes how the ions follow a strain or a field, and directions in which it slides are pinned. That can leave one cell's modulus a fifth too high. The moduli are Voigt's averages, an upper bound. Neighbours are counted within 0.4 Å of the sum of their covalent radii but not across four-membered rings, and their means are over the atoms. The mean bond length averages each kind of bond's median. The formation energy is from the elements' crystals and molecules, whose runs had their own cutoff and k-meshes, with no correction. The electrons' responses are plain r²SCAN's. The spectrum is of independent electrons on a finer mesh, with the empty bands raised by HSE06's shift. Tauc's line is fitted where α is 100,000 to 400,000 per cm. The index is at 1550 nm, from that spectrum alone. The index leaves out the defects' absorption, below the Tauc gap or under 0.25 eV in r²SCAN. A nearly gapless cell's index can be a fifth from the others'.", "check_against_measurements": {"summary": "Against measurements on chalcogenide films and glasses, this method's mean error, and its root-mean-square error in a change, were: density 3% low and 4% (32 cases, and 1 with no value); Young's modulus 14% low and 20% (32 cases); index 7% high and 11% (18 cases); dielectric constant κ 4% high and 24% (8 cases, and 2 with no value); Tauc gap 22% low and 29% (27 cases). Over amorphous materials of all sorts, they were 1% high and 2% for 50 bond lengths, and 1% high and 13% for 53 coordination numbers. Between like materials the Tauc gap did no better than predicting no change. There were too few cases to judge dielectric constant κ. No formation energy or thermal conductivity was compared.", "properties": {"density": {"bar": "met", "least_change_taken_as_resolved": "10%"}, "Young's modulus": {"bar": "missed, with an error in a change of 20%, against a bar of 13% and 44% for predicting no change", "least_change_taken_as_resolved": "22%"}, "refractive index": {"bar": "missed, with an error in a change of 11%, against a bar of 3.5% and 22% for predicting no change", "least_change_taken_as_resolved": "13%"}, "mean bond length": {"bar": "missed, with an error in a change of 2.7% among films, against a bar of 2% and 22% for predicting no change", "least_change_taken_as_resolved": "4%"}, "mean coordination number": {"bar": "missed, with an error in a change of 13% (15% among films), against a bar of 10% and 69% for predicting no change", "least_change_taken_as_resolved": "17%"}}, "failed": {"Tauc gap, between like materials": "an error in a change of 29%, against a bar of 9% and 24% for predicting no change"}}, "atoms_in_the_cell": {"Ge": 29, "Se": 38, "Te": 33}, "density_g_per_cm3": 4.822, "youngs_modulus_gpa": 18.55, "mean_coordination": 2.58, "mean_bond_length_angstrom": 2.504, "formation_energy_ev_per_atom": -0.081, "refractive_index": 3.115, "tauc_gap_ev": 0.937, "bulk_modulus_gpa": 14.99, "shear_modulus_gpa": 7.169, "hse06_gap_between_levels_at_gamma_ev": 0.961, "failures": ["It gave no response to a field. Its Born charges missed their sum rule by over 0.1 e an atom, as a stalled run's can, and it is left out."], "structure_from_the_learned_potential": {"cubic_cell_side_angstrom": 14.837, "positions_angstrom": {"Ge": [[9.227, 7.499, 1.52], [0.302, 14.253, 8.033], [13.139, 12.21, 9.057], [7.152, 4.332, 7.883], [2.109, 0.068, 11.18], [5.067, 10.518, 7.621], [6.189, 0.942, 2.473], [2.987, 6.084, 4.418], [10.721, 14.635, 11.028], [14.483, 4.741, 6.26], [3.106, 2.635, 5.349], [0.041, 1.247, 4.964], [7.709, 7.982, 8.597], [11.417, 5.114, 8.788], [7.876, 1.535, 5.755], [6.201, 11.064, 13.736], [5.64, 13.761, 12.187], [0.891, 14.801, 13.957], [1.353, 4.969, 9.951], [4.988, 4.091, 0.991], [9.794, 1.798, 8.783], [6.145, 13.161, 5.062], [0.409, 11.954, 1.277], [8.328, 10.942, 2.548], [13.468, 10.326, 4.036], [11.261, 6.096, 14.555], [13.843, 5.985, 12.005], [14.279, 7.316, 3.811], [8.27, 0.82, 14.335]], "Se": [[8.29, 10.997, 0.152], [8.529, 8.598, 10.744], [9.046, 14.425, 9.337], [7.554, 14.237, 1.311], [13.347, 5.183, 4.242], [7.202, 6.277, 1.206], [4.54, 1.689, 1.001], [1.44, 2.453, 3.542], [0.684, 12.073, 8.912], [1.008, 13.124, 12.28], [0.776, 1.189, 9.555], [10.204, 8.237, 14.323], [14.673, 3.841, 11.556], [10.708, 5.686, 2.018], [13.627, 6.248, 14.394], [2.068, 4.999, 6.382], [1.603, 7.085, 2.805], [14.219, 8.788, 5.704], [4.95, 12.844, 7.118], [0.466, 11.782, 3.646], [8.244, 14.035, 5.68], [13.851, 2.519, 6.758], [1.503, 14.076, 1.277], [12.81, 13.996, 7.531], [4.729, 14.792, 4.074], [1.526, 14.534, 6.028], [6.181, 11.268, 3.602], [4.634, 12.825, 14.136], [2.463, 1.505, 13.029], [7.275, 9.809, 7.081], [6.967, 11.837, 11.598], [7.69, 2.514, 3.579], [6.113, 2.284, 7.195], [12.404, 12.909, 11.234], [8.595, 3.698, 9.642], [13.216, 14.79, 3.886], [10.088, 2.109, 6.444], [9.084, 8.851, 3.438]], "Te": [[12.155, 9.798, 8.927], [13.308, 0.894, 13.806], [10.331, 12.624, 2.933], [5.8, 6.198, 9.147], [12.868, 11.776, 0.163], [10.209, 4.266, 13.074], [4.851, 7.66, 5.22], [1.655, 10.094, 14.721], [11.35, 11.385, 5.133], [10.124, 10.636, 10.696], [2.612, 4.82, 14.731], [11.696, 1.671, 2.744], [11.469, 6.617, 11.049], [3.14, 9.629, 6.052], [9.872, 7.038, 7.234], [6.595, 1.3, 12.438], [5.431, 8.082, 1.322], [4.178, 9.901, 10.0], [4.279, 14.218, 10.021], [13.085, 8.756, 2.036], [4.571, 5.082, 12.822], [9.99, 13.94, 13.43], [3.801, 3.722, 10.582], [11.883, 2.019, 10.278], [9.147, 3.034, 0.571], [14.184, 10.052, 13.217], [2.021, 8.514, 8.796], [4.76, 4.313, 3.842], [8.153, 5.499, 5.734], [5.157, 8.695, 13.469], [13.433, 2.783, 0.937], [13.801, 6.311, 8.181], [1.306, 7.312, 11.463]]}}, "structure_relaxed_by_dft": {"cubic_cell_side_angstrom": 14.75, "positions_angstrom": {"Ge": [[9.131, 7.456, 1.515], [0.373, 14.194, 7.991], [13.147, 12.106, 9.0], [7.045, 4.317, 7.789], [2.105, 0.129, 11.154], [4.984, 10.506, 7.552], [6.162, 0.97, 2.404], [2.861, 6.021, 4.336], [10.709, 14.523, 10.962], [14.323, 4.685, 6.234], [3.04, 2.682, 5.467], [0.073, 1.223, 4.925], [7.585, 7.954, 8.52], [11.298, 5.026, 8.832], [7.828, 1.556, 5.693], [6.209, 10.947, 13.554], [5.644, 13.653, 12.01], [0.953, 0.024, 13.975], [1.453, 4.9, 9.904], [4.9, 4.137, 0.979], [9.677, 1.796, 8.733], [6.104, 13.109, 4.976], [0.502, 11.902, 1.274], [8.277, 10.86, 2.519], [13.397, 10.274, 4.081], [11.217, 6.057, 14.48], [13.839, 5.95, 11.978], [14.064, 7.24, 3.795], [8.25, 0.78, 14.214]], "Se": [[8.274, 10.915, 0.123], [8.493, 8.552, 10.652], [9.03, 14.305, 9.26], [7.509, 14.126, 1.284], [13.109, 5.113, 4.259], [7.122, 6.191, 1.183], [4.565, 1.712, 0.88], [1.48, 2.502, 3.561], [0.791, 12.033, 8.903], [1.03, 13.102, 12.274], [0.787, 1.243, 9.5], [10.156, 8.207, 14.239], [14.702, 3.823, 11.587], [10.654, 5.662, 2.028], [13.604, 6.164, 14.357], [1.958, 5.111, 6.397], [1.43, 6.913, 2.699], [14.17, 8.689, 5.714], [4.878, 12.822, 7.014], [0.451, 11.755, 3.656], [8.202, 13.97, 5.625], [13.742, 2.452, 6.715], [1.678, 13.982, 1.333], [12.811, 13.869, 7.44], [4.696, 0.003, 4.013], [1.612, 14.468, 5.995], [6.112, 11.216, 3.533], [4.619, 12.7, 13.936], [2.442, 1.615, 12.968], [7.18, 9.803, 7.01], [6.945, 11.716, 11.383], [7.648, 2.544, 3.508], [6.04, 2.236, 7.15], [12.369, 12.773, 11.171], [8.447, 3.689, 9.587], [13.198, 14.661, 3.817], [10.034, 2.128, 6.402], [8.913, 8.768, 3.466]], "Te": [[12.204, 9.685, 8.901], [13.234, 0.829, 13.914], [10.25, 12.53, 2.961], [5.672, 6.153, 9.065], [12.919, 11.69, 0.103], [10.128, 4.258, 12.972], [4.674, 7.649, 5.148], [1.653, 9.915, 0.016], [11.271, 11.31, 5.181], [10.057, 10.589, 10.534], [2.548, 4.914, 14.639], [11.623, 1.673, 2.866], [11.462, 6.601, 11.057], [2.974, 9.624, 6.061], [9.752, 6.998, 7.226], [6.603, 1.273, 12.299], [5.35, 8.008, 1.211], [4.135, 9.868, 9.935], [4.228, 14.193, 9.904], [12.891, 8.765, 2.059], [4.609, 5.051, 12.808], [9.961, 13.786, 13.346], [3.883, 3.625, 10.552], [11.791, 2.041, 10.183], [9.07, 2.985, 0.551], [14.23, 9.963, 13.038], [1.959, 8.466, 8.743], [4.707, 4.281, 3.875], [8.07, 5.476, 5.654], [5.275, 8.539, 13.26], [13.293, 2.829, 1.012], [13.626, 6.2, 8.191], [1.387, 7.254, 11.46]]}}, "run_times": ["melt and quench on a learned NEP in LAMMPS, and an anneal on PET-MAD-S 1.6, 6 runs (100 atoms): 903 to 1,177 s each on 4 vCPUs (AMD EPYC).", "r²SCAN+rVV10 relaxation in VASP, 6 runs (100 atoms): 433 to 1,400 s each on 16 vCPUs (AMD EPYC, Intel Xeon).", "r²SCAN response to a field in VASP, 4 runs (100 atoms): 3,098 to 6,825 s each on 16 vCPUs (AMD EPYC, Intel Xeon).", "r²SCAN+rVV10 force constants in VASP, 2 runs (100 atoms): 375 to 808 s each on 16 vCPUs (AMD EPYC).", "r²SCAN+rVV10 elastic constants in VASP, 6 runs (100 atoms): 891 to 2,380 s each on 16 vCPUs (AMD EPYC).", "HSE06 levels in VASP, 4 runs (100 atoms): 205 to 265 s each on 16 vCPUs (AMD EPYC, Intel Xeon).", "r²SCAN optical spectrum in VASP, 4 runs (100 atoms): 709 to 1,191 s each on 16 vCPUs (AMD EPYC)."]}